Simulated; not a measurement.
{"series": "Sn on Cd's site in different crystals", "what_changes": "the host, in order of its band gap", "about": "These values are gathered from the members' own records, and the series may have further members that aren't given here. A pair of members is compared in the methods that have both. The methods disagree on it if two put it in opposite orders, each by more than any stated margin, and it's otherwise too close to tell if one is within that margin. Signs are counted likewise. A percentage is null where the mean size is within the margin. Agreement between methods doesn't show that they're right.", "quantities": [{"quantity": "the donor level, at which it stops being positive, in eV below the conduction-band bottom", "methods_and_checks": ["Each member is one guest atom in a supercell at one k-point, corrected for the cell's size, and usually by a larger cell in r²SCAN, which in narrow gaps has four. With VASP its structures were searched for in PBEsol and relaxed in r²SCAN, with rVV10 where that is named. The hybrids HSE06 and DD-RSH-CAM, in our DFT code, start mainly from those and from each other's, and r²SCAN's levels are set against HSE06's band edges, so the three aren't independent. Spin–orbit coupling is left out. Where an element has several sites, members may be on different ones. A value that isn't settled is left out, and the members' own records have further doubts. On 104 measured levels r²SCAN was 14% of the gap off on average, which passed our mark. It missed on 3d metals on a site and in Ge. On 105 measured levels HSE06 was 13% of the gap off on average, which passed our mark. It missed on 3d metals on a site, on interstitials and in Ge. On 98 measured levels DD-RSH-CAM was 16% of the gap off on average, which passed our mark. It missed on 3d metals on a site, on interstitials, in Ge, on single acceptors, on interstitial hydrogen and on 3d metals. The tests of the method as it's run here weren't blind: the calculation, and our rules for which values count, were refined after results on those cases had been seen, though nothing was fitted to them. In earlier blind tests against measurement, all three passed our mark on hydrogen and missed it on single donors, and r²SCAN passed it on 3d metals and missed it on single acceptors. A level in the gap is never negative, so the tally of signs says nothing here."], "members": [{"member": "CdSe (P6_3mc)", "note": "It isn't settled in r²SCAN+rVV10.", "HSE06": 0.34, "DD-RSH-CAM": 0.52}, {"member": "CdTe (F-43m)", "r²SCAN+rVV10": 0.59, "HSE06": 0.6, "DD-RSH-CAM": 0.78}, {"member": "CdS (F-43m)", "note": "It isn't settled in r²SCAN.", "HSE06": 0.57, "DD-RSH-CAM": 0.69}, {"member": "CdS (P6_3mc)", "r²SCAN+rVV10": 0.71, "HSE06": 0.7, "DD-RSH-CAM": 0.82}, {"member": "Mg3CdTe4 (P-43m)", "r²SCAN+rVV10": 1.46, "HSE06": 1.51, "DD-RSH-CAM": 1.76}], "agreement": {"margin": 0.05, "all methods": {"on_each_member's_sign": {"agree": 5, "disagree": 0}, "on_each_pair's_order": {"agree": 8, "disagree": 0, "too_close_to_tell": 2}}, "DD-RSH-CAM against HSE06": {"on_each_member's_sign": {"agree": 5, "disagree": 0}, "on_each_pair's_order": {"agree": 8, "disagree": 0, "too_close_to_tell": 2}, "mean_difference": 0.17, "mean_absolute_difference_as_percent_of_the_mean_size": 22.8, "mean_absolute_difference_in_changes_between_members_as_percent_of_their_mean_size": 13.0}, "r²SCAN+rVV10 against HSE06": {"on_each_member's_sign": {"agree": 3, "disagree": 0}, "on_each_pair's_order": {"agree": 3, "disagree": 0}, "mean_difference": -0.0167, "mean_absolute_difference_as_percent_of_the_mean_size": 2.5, "mean_absolute_difference_in_changes_between_members_as_percent_of_their_mean_size": 6.6}}}, {"quantity": "formation energy from the elements at 0 K, with the Fermi level in mid-gap, in eV", "methods_and_checks": ["The guest comes from its element at 0 K, and any atom that it replaces returns to its own, so no compound limits their chemical potentials. The Fermi level is in the middle of HSE06's gap, and each method has its own lowest charge there. The elements have r²SCAN's structures and magnetic orders in each method, but for weak moments and moves worth under 0.05 eV, and any change that r²SCAN found in a larger supercell is added in each. Unless it's noted otherwise, the r²SCAN and rev-vdW-DF2 values are VASP's, shifted by our DFT code's difference from it on single points in r²SCAN. The HSE06 value comes from the same code and supercells as its levels, with no dispersion forces. The rev-vdW-DF2 value comes from single points in VASP on r²SCAN's structures and spins, at each charge within 0.5 eV of the lowest in r²SCAN. HSE06's and rev-vdW-DF2's formation energies haven't been checked against measurements."], "members": [{"member": "CdSe (P6_3mc)", "HSE06": 0.97}, {"member": "CdTe (F-43m)", "r²SCAN+rVV10": 1.38, "HSE06": 1.53, "rev-vdW-DF2": 1.14}, {"member": "CdS (F-43m)", "HSE06": 0.79}, {"member": "CdS (P6_3mc)", "r²SCAN+rVV10": 0.99, "HSE06": 0.98, "rev-vdW-DF2": 0.9}, {"member": "Mg3CdTe4 (P-43m)", "r²SCAN+rVV10": 1.52, "HSE06": 1.61, "rev-vdW-DF2": 1.18}], "agreement": {"margin": 0.1, "all methods": {"on_each_member's_sign": {"agree": 3, "disagree": 0}, "on_each_pair's_order": {"agree": 2, "disagree": 0, "too_close_to_tell": 1}}, "r²SCAN+rVV10 against HSE06": {"on_each_member's_sign": {"agree": 3, "disagree": 0}, "on_each_pair's_order": {"agree": 2, "disagree": 0, "too_close_to_tell": 1}, "mean_difference": -0.0767, "mean_absolute_difference_as_percent_of_the_mean_size": 6.1, "mean_absolute_difference_in_changes_between_members_as_percent_of_their_mean_size": 25.4}, "rev-vdW-DF2 against HSE06": {"on_each_member's_sign": {"agree": 3, "disagree": 0}, "on_each_pair's_order": {"agree": 2, "disagree": 0, "too_close_to_tell": 1}, "mean_difference": -0.3, "mean_absolute_difference_as_percent_of_the_mean_size": 21.8, "mean_absolute_difference_in_changes_between_members_as_percent_of_their_mean_size": 55.6}}}]}